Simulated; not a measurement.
{"fragment": "CCHCHCHC(C)O", "formula": "C6H3O", "face": "Ir(211)", "about": "Part of a network of reactions for the thermal atomic layer deposition of Ir on itself. The slab was cut from the crystal at rev-vdW-DF2's lattice (a = 3.859 Å), and is 8.5 Å thick, with its lowest 50% of atoms held. It has (111) terraces three atoms wide, between (100) steps. In rev-vdW-DF2's tests of this slab with Cl, CO and an adatom, a finer k-mesh than the energies' moved an energy of adsorption by up to 0.008 eV (0.4%), a wider cell (where the site was the same) by 0.009 eV (0.5%), and more held layers by 0.02 eV (1.2%), where the percentages are of those energies' mean size.", "method": "Plane-wave PAW DFT. rev-vdW-DF2 made the structures and vibrations, from starts that learned potentials proposed, and r²SCAN+rVV10, optB88-vdW and RPBE are single points on those structures. optB88-vdW is close kin to rev-vdW-DF2, so their agreement shows little, and RPBE has no dispersion, so it binds large fragments too weakly. A star marks what is adsorbed. Each fragment is alone in its cell on a clean face, where a film that grows is crowded and rough. Energies are electronic, with no zero-point energy unless they say so. The slab is Ir72, with its lowest 36 atoms held, in a cell of 1.09 nm² by 25 Å, with a dipole correction. Its k-mesh is 2×2 shifted for structures and 3×3 shifted for energies, which are extrapolated from a Gaussian smearing of 0.2 eV. Each energy had a search for lower electronic states. rev-vdW-DF2's also tested for a magnet, and the other methods have spin only where it found one. Free molecules and solids were relaxed in rev-vdW-DF2 too, in cells and meshes of their own, and each method has one cutoff for them and the slab. Atoms count as bonded within 1.22 times the sum of their covalent radii plus 0.1 Å, and hollows of different stacking aren't told apart. Wavenumbers are with the slab held still, so by the reduced mass the stretch of a bond to one of its atoms is too low, by up to about half where that atom is much the lighter.", "search": "The learned potential PET-MAD relaxed 112 starts, which were made by docking it at random sites. It then tried 96 changes to the lowest. Another learned potential relaxed 144 more starts. DFT relaxed 4 of the proposed structures.", "known_errors": ["Against 9 binding energies of H, O and small molecules on Ru, Rh and Ir, derived from measurements, the mean absolute error was 0.33 eV (29% of the mean size) in rev-vdW-DF2, 0.49 (43%) in r²SCAN+rVV10, 0.33 (29%) in optB88-vdW and 0.29 (25%) in RPBE. In rev-vdW-DF2, all of them were too strong. RPBE's error is mostly that of NH₃ and two alkanes, which it binds too weakly or not at all. In rev-vdW-DF2, 7 differences between them of over 0.2 eV (0.61 on average) were 25% off, and 100% had the right sign. So rev-vdW-DF2 missed our pass mark (0.2 eV and 25%, with differences under 50% off and 85% right in sign). Trends between faces are barely tested. No measured case had a halogen, a precursor or a large ligand, or was on Mo or a compound.", "A random 75 early fragments were searched again, about three times as hard and from another seed. In rev-vdW-DF2 that found a state over 0.1 eV lower (3% of a mean formation energy) in 6 of them, by at most 0.8 eV. The larger ones among them had had about 50 to 65 starts on PET-MAD, where later ones have 112."], "first_starts_that_became_something_else_on_PET-MAD": {"cyclo[C(O)CCCHCHCH]*": 5, "CCHCHCHCCO*": 4, "cyclo[C(C)CHCHCHCO]*": 3, "cyclo[C(CO)CH(CHC)CH]*": 2, "others": 3}, "formation_energy_eV": {"reaction": "6 CH4(g) + H2O(g) → CCHCHCHC(C)O* + 11.5 H2(g)", "rev-vdW-DF2": 5.97, "r²SCAN+rVV10": 6.62, "optB88-vdW": 6.1, "RPBE": 8.3, "range": "2.33 eV, 35% of their mean size (0.65 eV without RPBE)", "signs": "agree"}, "in_rev-vdW-DF2": {"bonded": "C to 3 Ir (×2); C to 1 Ir (×3)", "bonds_to_the_slab_Å": {"C1–Ir(s)": [2.03, 2.04, 2.05], "C2–Ir(s)": [2.4], "C4–Ir(s)": [2.23], "C6–Ir(s)": [2.14], "C9–Ir(s)": [2.0, 2.03, 2.04]}, "own_bonds_Å": {"C1–C2": 1.46, "C2–C4": 1.44, "C4–C6": 1.49, "C6–C8": 1.51, "C8–C9": 1.49, "C8–O10": 1.22}, "bader_charge_e": -0.82, "bader_charges_e": {"C1": -0.36, "C2": -0.05, "C4": -0.08, "C6": -0.12, "C8": 1.01, "C9": -0.38, "O10": -1.06}, "work_function_eV": {"clean": 5.53, "with_it": 5.35}, "d_band_centre_of_the_bonded_atoms_when_clean_eV": -2.15, "largest_move_of_a_slab_atom_Å": 0.24, "wavenumbers_cm-1": "59 157 236 285 329 338 383 439 445 500 509 588 632 694 761 773 841 875 929 969 1084 1133 1213 1261 1331 1358 1634 2962 3012 3027", "poses_and_their_eV_above_it_on_the_structures_mesh": [["C to 3 Ir (×2); C to 1 Ir (×3)", 0.0], ["C to 3 Ir (×2); C to 1 Ir (×3); O to 1 Ir", 0.15], ["C to 3 Ir (×2); C to 1 Ir; O to 1 Ir", 0.17], ["C to 3 Ir (×2); C to 1 Ir (×3)", 0.27]], "structure_Å": "C1 0.00 0.00 0.32; C2 -0.80 -0.78 1.26; H3 -1.60 -0.21 1.73; C4 -0.61 -2.11 1.79; H5 -1.27 -2.32 2.64; C6 0.56 -3.01 1.72; H7 0.56 -3.70 2.58; C8 1.95 -2.42 1.61; C9 2.30 -1.76 0.31; O10 2.77 -2.56 2.50; Ir(s) -0.62 -0.79 -1.46; Ir(s) -0.26 1.80 -0.58; Ir(s) 1.88 0.06 -0.48; Ir(s) -2.01 -2.50 0.09; Ir(s) 0.09 -4.28 0.06; Ir(s) 1.55 -2.56 -1.40; Ir(s) 4.06 -1.67 -0.62"}, "run_times": ["a search for a fragment's poses with the learned potential PET-MAD (82 atoms): 647 s on 16 vCPUs (AMD EPYC).", "relaxations with a learned potential, and not DFT (82 atoms): 30 s on one shared H100.", "rev-vdW-DF2 relaxation of a slab, 5 runs (72 to 82 atoms): 37 to 316 s each on 16 vCPUs (AMD EPYC, Intel Xeon).", "rev-vdW-DF2 single point on a slab, with a search for lower electronic states, 3 runs (72 to 82 atoms): 23 to 418 s each on 16 vCPUs (AMD EPYC).", "r²SCAN+rVV10 single point on a slab, with a search for lower electronic states, 2 runs (72 to 82 atoms): 120 to 253 s each on 16 vCPUs (AMD EPYC).", "optB88-vdW single point on a slab, with a search for lower electronic states, 2 runs (72 to 82 atoms): 48 to 58 s each on 16 vCPUs (AMD EPYC).", "RPBE single point on a slab, with a search for lower electronic states, 2 runs (72 to 82 atoms): 37 to 55 s each on 16 vCPUs (AMD EPYC).", "rev-vdW-DF2 force constants of an adsorbate by finite differences in the DFT code, 2 runs (82 atoms): 628 to 864 s each on 16 vCPUs (AMD EPYC, Intel Xeon)."]}